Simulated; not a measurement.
{"what": "Modifying a surface, as before an etch: added N, on bare Ge(100), with buckled dimers (p(2×2))", "coverage": "12 N atoms in the cell, which is 9.4 per nm², or 3/2 for each (1×1) cell of the unreconstructed face", "series": "The coverage changes, through 2, 4, 8, 12 and 16 in the cell.", "method": "Plane-wave PAW DFT in our DFT code, with a smooth cutoff centred on 570 eV, a Γ-centred 3×3 mesh, a dipole correction, and Gaussian smearing of 0.02 eV, extrapolated to zero. Slabs and gases were relaxed in r²SCAN+rVV10. RPBE, rev-vdW-DF2 and HSE06 are single points on the r²SCAN+rVV10 structures and lattice, and of those only rev-vdW-DF2 has dispersion. The cell keeps the untreated lattice, so a modified layer can be strained. Energies have no zero-point, thermal or spin–orbit terms, and none is a barrier. Each slab's energy had a search for lower electronic states, spin-polarised ones included (a lighter one in HSE06). Each gas is the lowest of a few shapes, in each functional's own lowest spin, which needn't be the measured ground state.", "starting_surface": "Ge₅₆H₁₆, over 128.0 Å². The slab was cut from the bulk crystal, with 7 atomic layers and an H-capped back. The lowest 2 layers and their H are held. The p(2×2) buckling stands in for the real face's closely related c(4×2).", "search": "Basin hopping with short anneals, on the learned potentials PET-MAD-XS and PET-MAD-S (1.6), which have no spin, tried 12,263 structures, with the added atoms on the surface, in its bonds and beneath it. From the lowest, 200 more were tried on another learned potential. The lowest structures on like materials, at a neighbouring coverage (after a further search) and with other added elements were also tried here, first on a learned potential. The structure shown was missed by this coverage's own search, and found by a further search from a neighbouring coverage's lowest. The surface's own atoms could move, but none was added or lost. A structure didn't count if a molecule had come off, if two like added atoms had bonded, if one lay among the held atoms, or if it stood over 6 Å above the starting top. DFT calculated 20 of them and relaxed 10, with PET-MAD-S choosing the optimiser's steps. The lowest in this cell needn't be the real surface's form, nor one that it can reach.", "known_errors": "This kind's check against measurements passed for structures, and missed for energies and levels. In r²SCAN+rVV10, 25 bond lengths of adatoms on metals, Si and Ge were off by a mean 1.3% (0.03 Å), and the commonest site was right in all 30 layers, though for I on Ni(100) the lowest structure was a rebuilt one, and not the measured overlayer. It overbound H, O, Cl and I on metals by a mean 12% of the bond to the free atom (0.41 eV in 14 cases, against a mark of 8%), and by 28% in the four with a halogen. On those 14, rev-vdW-DF2 erred by 12% and RPBE by 5%. They take the lowest calculated coverage, which can be below the measured one. In r²SCAN+rVV10, eight changes of a work function, ionisation energy or electron affinity were off by a mean 38% (0.51 eV, against a mark of 25%), and 11 of 12 measured signs were right. The largest error was 87% (2.6 eV), for O on diamond, where the search found a rebuilt layer that the real surface needn't have. No binding energy was checked on a semiconductor. Against nine measured enthalpies of reactions among main-group gases, the bare electronic energies were off by a mean 2% (0.16 eV) in r²SCAN+rVV10, 8% in RPBE, 5% in rev-vdW-DF2 and 2% in HSE06. Against four of tungsten's fluorides, which also lack spin–orbit coupling, r²SCAN+rVV10 overbound by a mean 7% (0.9 eV). Removal energies haven't been checked against measurements, and aren't etch rates. They can jump by several eV between coverages, with how well the hole heals. Of about 1,600 whose remaining atoms another calculation also reached, a fifth were over 10% lower with the rest in its lowest known form. RPBE's removal energies can be far below the others'. In one test each on Si, TiN and HfO₂, relaxing the slabs in RPBE at its own volume raised them by 1, 5 and 19% (up to 0.65 eV), which closed under a fifth of that difference. A second search, twice as hard and from another seed, ended over 0.05 eV a cell above or below the first in 3 of 78 plain overlayers, and in 33 of 76 rebuilt layers. Those 33 differed by a median 3% of the mean reaction energy (0.04 eV), and four by over 10%. On the same structures and one k-point, VASP differed from our DFT code by a mean 0.7% in both 173 reaction energies (0.01 eV) and 100 removal energies (0.03 eV). Lower structures can still have been missed. A rebuilt layer's shift of levels depends on the structure that its search ended in, which all the methods share. In 76 such layers a second search moved it by a mean 22% (0.24 eV) in r²SCAN+rVV10, and by up to 2 eV, with a change of sign. It moved 78 plain overlayers' shifts by a mean 4%, and seven of those by 0.05 to 0.5 eV.", "lowest_structure_in_r²SCAN+rVV10": "Back bonds broken in the cell: 22. Added atoms that lie beneath a neighbour: 10. Atoms other than H, N, O, S and halogens that lie over 1.2 Å from the starting places that they best match: 9 Ge (up to 4.2 Å; 2 lifted by over 1.5 Å, and at most 2.4). With so many moved, another matching of the atoms could give far fewer broken and new bonds. New bonds among the surface's own atoms: 4 Ge–Ge.", "reaction_energies_eV (negative is downhill)": [{"reaction": "1/2 N₂(g) → N(surface)", "mean_from_the_starting_surface": {"r²SCAN+rVV10": 0.05, "RPBE": 0.53, "rev-vdW-DF2": 0.18, "HSE06": 0.24}, "methods_on_its_sign": "they agree", "mean_from_8_to_12_in_the_cell": {"r²SCAN+rVV10": -0.07, "RPBE": 0.45, "rev-vdW-DF2": 0.13, "HSE06": 0.08}}, {"reaction": "N(g) → N(surface)", "mean_from_the_starting_surface": {"r²SCAN+rVV10": -4.75, "RPBE": -4.53, "rev-vdW-DF2": -4.98, "HSE06": -4.66}, "methods_on_its_sign": "they agree"}, {"reaction": "NH₃(g) → N(surface) + 3/2 H₂(g)", "mean_from_the_starting_surface": {"r²SCAN+rVV10": 1.04, "RPBE": 1.33, "rev-vdW-DF2": 1.02, "HSE06": 1.36}, "methods_on_its_sign": "they agree"}], "taking_off_an_atom": {"about": "The energy to take one atom of the surface into the gas, alone or with ligands from within 5 Å. PET-MAD-S ranked up to 12 unlike atoms that have enough within that reach, mostly with only their own and the nearest others, and DFT relaxed what the easiest of those left behind. That had no further search, so each value is an upper bound on its reaction's energy in this cell. A lone atom was taken from a modified site. Bonds and moves are net changes, since a like atom can drop into the hole. Only these products were tried.", "from_this_surface": [{"leaves_as": "Ge(g)", "its_unpaired_electrons_in_r²SCAN+rVV10": 2, "energy_eV": {"r²SCAN+rVV10": 6.1, "RPBE": 4.91, "rev-vdW-DF2": 5.41, "HSE06": 6.08}, "methods_on_the_sign": "they agree", "bonds_cut": {"Ge–Ge": 1, "Ge–N": 2}, "net_bonds_gained_by_the_rest": {"Ge–N": 2, "Ge–Ge": -1}, "atoms_tried": 12, "largest_move_of_the_rest_Å": 1.16, "with_the_rest_in_its_lowest_known_form": {"about": "Another calculation reached a lower structure of the remaining atoms, by taking Ge off the surface with added N (12 in the cell), in another structure of that surface. Getting there from this one may take several hops, which weren't calculated.", "energy_eV": {"r²SCAN+rVV10": 5.95, "RPBE": 4.31, "rev-vdW-DF2": 4.85, "HSE06": 5.81}}}], "from_the_starting_surface": [{"leaves_as": "Ge(g)", "its_unpaired_electrons_in_r²SCAN+rVV10": 2, "energy_eV": {"r²SCAN+rVV10": 5.17, "RPBE": 4.04, "rev-vdW-DF2": 4.58, "HSE06": 4.93}, "methods_on_the_sign": "they agree", "bonds_cut": {"Ge–Ge": 3}, "atoms_tried": 4, "largest_move_of_the_rest_Å": 0.74}]}, "the_modified_layer": {"about": "All in r²SCAN+rVV10, as means over each group. For the surface's own atoms, two numbers are the values before and after the modification. Bonds are judged by distance. A back bond joins two of the starting surface's atoms, other than H and terminal groups, and counts as broken once it's 25% longer or another atom has gone into it. ICOHP (more negative for a stronger covalent bond, and not a bond energy) and the bond order ICOBI come from our DFT code's own, still provisional projection, and compare only between bonds of the same elements. Bader's charges are left out where their basins are in doubt. Löwdin's depend on the projection, and show only trends.", "added_atoms": [{"atoms": "10 N, bonded to 3 Ge, with at least one of those over 0.6 Å above it", "height_over_those_Å": 0.12, "Bader_charge_e": -1.57, "Löwdin_charge_e": -0.82, "N–Ge": {"length_Å": 1.876, "range_Å": [1.82, 1.96], "ICOHP_eV": -6.86, "ICOBI": 0.85}}, {"atoms": "2 N, bonded to 3 Ge", "height_over_those_Å": 0.54, "Bader_charge_e": -1.56, "Löwdin_charge_e": -0.83, "N–Ge": {"length_Å": 1.888, "range_Å": [1.84, 1.97], "ICOHP_eV": -6.78, "ICOBI": 0.84}}], "lowest_and_highest_added_atom_over_the_starting_top_Å": [-2.22, 0.99], "mean_distance_to_the_nearest_like_added_atom_Å": {"N": 2.69}, "the_surface's_atoms": [{"atoms": "4 Ge, bonded to 1 N of the added atoms", "rise_Å": -0.05, "Bader_charge_e": [-0.03, 0.53], "change_of_Löwdin_charge_e": 0.31, "back_bonds_an_atom": {"before": 4.0, "kept": 2.8, "broken": 1.2, "new": {"Ge": 0.2}}, "kept_back_bonds": {"to": "Ge", "length_Å": [2.48, 2.473], "ICOHP_eV": [-4.91, -5.04], "ICOBI": [0.842, 0.825]}}, {"atoms": "6 Ge, bonded to 2 N of the added atoms", "rise_Å": 0.17, "Bader_charge_e": [0.03, 1.07], "change_of_Löwdin_charge_e": 0.72, "back_bonds_an_atom": {"before": 3.5, "kept": 0.8, "broken": 2.7, "new": {"Ge": 0.7}}, "kept_back_bonds": {"to": "Ge", "length_Å": [2.491, 2.473], "ICOHP_eV": [-4.85, -5.08], "ICOBI": [0.849, 0.813]}}, {"atoms": "2 lifted Ge, bonded to 2 N of the added atoms", "rise_Å": 2.07, "Bader_charge_e": [0.03, 1.09], "change_of_Löwdin_charge_e": 0.43, "back_bonds_an_atom": {"before": 3.0, "kept": 0.0, "broken": 3.0}}, {"atoms": "4 Ge, bonded to 3 N of the added atoms", "rise_Å": 0.37, "Bader_charge_e": [0.0, 1.54], "change_of_Löwdin_charge_e": 0.94, "back_bonds_an_atom": {"before": 3.5, "kept": 0.8, "broken": 2.8, "new": {"Ge": 0.2}}, "kept_back_bonds": {"to": "Ge", "length_Å": [2.508, 2.439], "ICOHP_eV": [-4.46, -5.35], "ICOBI": [0.805, 0.807]}}, {"atoms": "1 Ge, bonded to 4 N of the added atoms", "rise_Å": 0.58, "Bader_charge_e": [0.03, 2.11], "change_of_Löwdin_charge_e": 1.07, "back_bonds_an_atom": {"before": 3.0, "kept": 0.0, "broken": 3.0}}], "broken_back_bonds_in_the_cell": 22}, "levels_eV": {"about": "The edges are the highest filled and lowest empty levels on the mesh, from the vacuum over the top face. The whole slab's are often states of its untreated back, so the upper half's take only levels with a third or more of their weight above about the starting slab's middle, and can jump by 1 eV or more as a level crosses that share. They are a thin slab's, which may be surface states, and aren't the bulk's ionisation energy or electron affinity.", "edges": {"r²SCAN+rVV10": {"before": {"whole_slab": [-4.97, -4.65], "upper_half": [-4.97, -4.65]}, "after": {"whole_slab": [-4.95, -3.96], "upper_half": [-4.95, -3.96]}}, "HSE06": {"before": {"whole_slab": [-5.07, -4.41], "upper_half": [-5.07, -4.41]}, "after": {"whole_slab": [-5.07, -3.69], "upper_half": [-5.07, -3.69]}}}, "rise_of_the_vacuum_level_over_the_held_atoms'_potential": {"r²SCAN+rVV10": -0.11, "RPBE": -0.08, "rev-vdW-DF2": -0.03, "HSE06": -0.11}}, "other_structures": {"others_that_r²SCAN+rVV10_relaxed_to_within_0.01_to_0.2_eV_a_cell": 2, "some_with_other_sites_or_bonds (which needn't be the next lowest)": [{"r²SCAN+rVV10_energy_above_this_one_eV_a_cell": 0.13, "added_atoms": "11 N bonded to 3 Ge, with at least one of those over 0.6 Å above it; 1 N bonded to 3 Ge. Broken bonds of the surface's own: 21. New ones: 3."}, {"r²SCAN+rVV10_energy_above_this_one_eV_a_cell": 0.17, "added_atoms": "10 N bonded to 3 Ge, with at least one of those over 0.6 Å above it; 1 N bonded to 3 Ge; 1 N bonded to 4 Ge, with at least one of those over 0.6 Å above it. Broken bonds of the surface's own: 21. New ones: 3."}]}, "structure": {"about": "Relaxed in r²SCAN+rVV10, in Cartesian Å, and without its 40 deepest atoms.", "cell": [[11.313, 0.0, 0.0], [0.0, 11.313, 0.0], [0.0, 0.0, 29.0]], "added": ["N 10.12 8.15 12.67", "N 7.76 10.26 12.54", "N 5.85 4.48 12.16", "N 6.23 1.76 11.86", "N 1.45 7.65 11.82", "N 5.43 10.01 11.41", "N 8.08 7.89 11.07", "N 10.55 5.71 10.89", "N 8.43 3.58 10.88", "N 7.51 0.71 9.90", "N 2.25 6.30 9.83", "N 4.44 4.56 9.46"], "others": ["Ge 0.61 8.45 13.25", "Ge 5.10 2.81 12.83", "Ge 6.42 8.82 12.57", "Ge 7.62 4.86 11.88", "Ge 9.32 6.71 11.86", "Ge 9.14 9.43 11.65", "Ge 6.72 0.00 11.43", "Ge 3.16 7.41 11.03", "Ge 5.08 5.64 10.89", "Ge 0.96 0.95 10.47", "Ge 0.58 6.91 10.31", "Ge 7.04 2.43 10.30", "Ge 4.19 9.55 10.10", "Ge 10.46 10.48 9.89", "Ge 7.02 6.97 9.80", "Ge 9.83 4.32 9.79", "Ge 2.70 11.26 8.89", "Ge 0.05 2.64 8.78", "Ge 11.21 8.54 8.62", "Ge 5.49 3.23 8.62", "Ge 8.58 11.27 8.59", "Ge 3.06 5.42 8.47", "Ge 5.62 8.47 8.45", "Ge 8.46 5.67 8.31", "Ge 4.19 1.41 7.42", "Ge 1.39 4.10 7.25", "Ge 1.49 9.84 7.25", "Ge 9.86 1.49 7.19", "Ge 7.11 9.91 7.17", "Ge 9.90 7.16 7.09", "Ge 4.24 7.03 7.06", "Ge 7.01 4.26 7.01"]}, "run_times": ["r²SCAN+rVV10 relaxation of the starting surface in our DFT code, with other functionals' single points (72 atoms): 644 s on 16 vCPUs (AMD EPYC).", "r²SCAN+rVV10 relaxations of a gas in our DFT code, with other functionals' single points, 5 runs (1 to 4 atoms): 29 to 365 s each on 8 vCPUs (AMD EPYC, Intel Xeon).", "relaxations with the treatment undone, on the learned potential PET-MAD-S (1.6): 36 s on 16 vCPUs (Intel Xeon Platinum 8259CL).", "r²SCAN+rVV10 relaxations of the surfaces that products leave behind, in our DFT code, with other functionals' single points, 2 runs (71 to 83 atoms): 2,861 to 3,139 s each on 16 vCPUs (AMD EPYC).", "HSE06 single points in our DFT code, from r²SCAN+rVV10's states (71 atoms): 132 s on one H200.", "basin hopping on the learned potentials PET-MAD-XS and PET-MAD-S (1.6), 5 runs (84 atoms): 1,745 to 2,877 s each on 16 vCPUs (AMD EPYC, Intel Xeon).", "random changes to structures, with no calculation: 4 s on 4 vCPUs (AMD EPYC).", "relaxations with a learned potential, and not DFT, 6 runs (84 atoms): 1 to 15 s each on one shared H100.", "r²SCAN+rVV10 relaxations of a coverage's candidates in our DFT code, with other functionals' single points, 2 runs (84 atoms): 1,530 to 7,628 s each on 16 vCPUs (Intel Xeon, Intel Xeon 6975P-C).", "HSE06 single points in our DFT code, from r²SCAN+rVV10's states (84 atoms): 99 s on one H100."]}